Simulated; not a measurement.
{"step": "CH3C(CH3)N* + O* → CH3C(CH2)N* + OH*", "face": "Ni(111)", "about": "Part of a network of reactions for the thermal atomic layer deposition of Ni on itself. The slab was cut from the crystal at rev-vdW-DF2's lattice (a = 3.497 Å), and is 6.1 Å thick, with its lowest 50% of atoms held. It's a magnet in rev-vdW-DF2, with up to 0.7 μB on an atom, and the learned potentials that proposed its structures take no spin. In rev-vdW-DF2's tests of this slab with Cl, CO and an adatom, a finer k-mesh than the energies' moved an energy of adsorption by up to 0.01 eV (0.8%), a wider cell (where the site was the same) by 0.007 eV (0.4%), and more held layers by 0.01 eV (0.6%), where the percentages are of those energies' mean size. r²SCAN+rVV10 makes the clean slab a stronger magnet than rev-vdW-DF2 does (0.81 μB an atom against 0.65), and can stand apart on it: counted from CH₄ and H₂, it puts a C atom 0.48 eV higher, against at most 0.13 on the pure metals without spin.", "method": "Plane-wave PAW DFT in our DFT code. rev-vdW-DF2 made the structures and vibrations, from starts that learned potentials proposed, and r²SCAN+rVV10, optB88-vdW and RPBE are single points on those structures. optB88-vdW is close kin to rev-vdW-DF2, so their agreement shows little, and RPBE has no dispersion, so it binds large fragments too weakly. A star marks what is adsorbed. Each fragment is alone in its cell on a clean face, where a film that grows is crowded and rough. Energies are electronic, with no zero-point energy unless they say so. The slab is Ni64, with its lowest 32 atoms held, in a cell of 0.85 nm² by 22.5 Å, with a dipole correction. Its k-mesh is 2×2 shifted for structures and 3×3 shifted for energies, which are extrapolated from a Gaussian smearing of 0.2 eV. Each energy had a search for lower electronic states. rev-vdW-DF2's also tested for a magnet, and the other methods have spin only where it found one. Wavenumbers are with the slab held still, so by the reduced mass the stretch of a bond to one of its atoms is too low, by up to about half where that atom is much the lighter. Reactants and products are each at their lowest found, and apart, from runs that aren't among those timed here. Atoms count as bonded within 1.22 times the sum of their covalent radii plus 0.1 Å, and hollows of different stacking aren't told apart.", "search": "The learned potential PET-MAD began 18 scans and 40 guesses with the bonds half made, and refined the lowest, which it also tried at 24 other places. Another learned potential climbed from 32 copies of the lowest tops. DFT tried 3 of the lowest paths, and a lower one may exist. Moves between sites and conformers are taken to be faster than the step. One calculator jumped between all these structures, which is the likely cause of any warning on its trajectory's energy.", "known_errors": ["Against 15 barriers of small molecules on Ru, Rh, Ir and NiAl, derived from measurements (three are those of functionals that match molecular beams, one of them RPBE), the mean absolute error was 0.41 eV (46% of the mean size) in rev-vdW-DF2, 0.50 (55%) in r²SCAN+rVV10, 0.35 (39%) in optB88-vdW and 0.16 (18%) in RPBE. On average rev-vdW-DF2 put the 7 from the gas 0.56 eV (77%) too low, the 5 splittings on the surface 0.29 eV (31%) too low and the 3 recombinations 0.28 eV (22%) too high. In rev-vdW-DF2, 29 differences between them of over 0.2 eV (0.87 on average) were 58% off, and 86% had the right sign. So rev-vdW-DF2 missed our pass mark (0.2 eV and 25%, with differences under 50% off and 85% right in sign). RPBE met it. Trends between faces are barely tested. No measured case had a halogen, a precursor or a large ligand, or was on Mo or a silicide.", "A random 162 steps were searched again on PET-MAD alone, about three times as hard and from another seed. In rev-vdW-DF2 its top was over 0.1 eV lower (about 14% of a typical barrier) in 24, and that much higher in 11. Only 10 of the lower ones were converged saddles that lead to the products, and those were at most 0.5 eV lower.", "As a test of the program alone, VASP made r²SCAN+rVV10 single points on the same structures for 1099 steps of smaller fragments without spin. Its barriers differed from our DFT code's by a mean 0.004 eV (0.6% of their mean size), and by at most 0.03."], "outcome": "The top is a saddle that was converged on DFT's forces, with a negative curvature along its mode. DFT relaxations from its two sides gave the structures before and after it. Those could stop at 0.05 eV/Å, so either may be a shelf and no true minimum.", "top_above_the_reactants_eV": {"rev-vdW-DF2": 0.99, "r²SCAN+rVV10": 0.97, "optB88-vdW": 1.01, "RPBE": 1.04, "range": "0.07 eV, 7% of their mean size (0.04 eV without RPBE)"}, "reaction_energy_eV": {"rev-vdW-DF2": 0.34, "r²SCAN+rVV10": 0.19, "optB88-vdW": 0.39, "RPBE": 0.57, "range": "0.38 eV, 102% of their mean size (0.20 eV without RPBE)", "signs": "agree"}, "rates": {"about": "By transition-state theory, at kT/h over the highest in free energy of the top and the two sides, with no tunnelling, diffusion or count of equivalent paths. Where two fragments meet, a constant is per site, and is to be multiplied by both coverages. The adsorbate's atoms vibrate harmonically on a rigid slab, with imaginary modes and those under 50 cm⁻¹ raised to that, which understates the entropy of what is loosely bound.", "°C": [200, 300, 400], "forward": {"rev-vdW-DF2_zero_point_change_to_the_top_eV": -0.15, "rev-vdW-DF2_prefactor_over_the_top_at_300_°C_per_s": "3.1e+12", "log10_rate_constant_per_s": {"rev-vdW-DF2": [3.5, 5.1, 6.2], "r²SCAN+rVV10": [3.7, 5.3, 6.4], "optB88-vdW": [3.2, 4.9, 6.0], "RPBE": [2.9, 4.6, 5.8], "range": [0.8, 0.7, 0.6], "range_without_RPBE": [0.5, 0.4, 0.4]}}, "backward": {"rev-vdW-DF2_zero_point_change_to_the_top_eV": -0.11, "rev-vdW-DF2_prefactor_over_the_top_at_300_°C_per_s": "1.0e+13", "log10_rate_constant_per_s": {"rev-vdW-DF2": [7.2, 8.3, 9.0], "r²SCAN+rVV10": [5.8, 7.1, 8.0], "optB88-vdW": [7.5, 8.4, 9.1], "RPBE": [9.1, 9.8, 10.2], "range": [3.3, 2.7, 2.2], "range_without_RPBE": [1.7, 1.3, 1.1]}}}, "in_rev-vdW-DF2": {"apart": {"CH3C(CH3)N*": "C to 1 Ni; N to 3 Ni", "O*": "O to 3 Ni", "CH3C(CH2)N*": "C to 1 Ni (×2); N to 3 Ni", "OH*": "O to 3 Ni"}, "along_the_path": {"before": {"eV_against_the_top_on_the_structures_mesh": -0.88, "parting_C6–H8_Å": 1.1, "forming_H8–O11_Å": 2.52, "bonded": "N to 3 Ni; O to 3 Ni"}, "top": {"eV_against_the_top_on_the_structures_mesh": 0.0, "parting_C6–H8_Å": 1.48, "forming_H8–O11_Å": 1.17, "bonded": "N to 3 Ni; O to 3 Ni"}, "after": {"eV_against_the_top_on_the_structures_mesh": -0.28, "parting_C6–H8_Å": 3.05, "forming_H8–O11_Å": 0.97, "bonded": "N to 3 Ni; O to 3 Ni"}}, "at_the_top": {"bonds_to_the_slab_Å": {"N10–Ni(s)": [1.85, 1.87, 1.9], "O11–Ni(s)": [1.9, 1.92, 2.0]}, "own_bonds_Å": {"C1–C5": 1.51, "C5–C6": 1.41, "C5–N10": 1.36, "H8–O11": 1.17}, "bader_charge_e": -1.19, "bader_charges_e": {"C1": 0.02, "C5": 0.46, "C6": -0.16, "N10": -1.1, "O11": -1.0}, "work_function_eV": {"clean": 5.33, "with_it": 4.53}, "d_band_centre_of_the_bonded_atoms_when_clean_eV": -1.46, "moment_of_the_cell_μB": {"clean": 41.45, "with_it": 41.14}, "largest_move_of_a_slab_atom_Å": 0.14, "wavenumbers_cm-1": "1215i 80 102 104 189 244 277 314 361 382 461 525 542 598 655 858 915 972 1000 1033 1155 1205 1283 1336 1356 1409 1413 1467 2922 2975 2998 3027 3099", "structure_Å": "C1 0.00 0.00 3.19; H2 -0.61 -0.59 2.49; H3 -0.66 0.56 3.86; H4 0.59 -0.71 3.79; C5 0.94 0.92 2.46; C6 1.30 2.16 3.02; H7 1.01 2.33 4.06; H8 0.55 3.15 2.22; H9 2.26 2.59 2.71; N10 1.42 0.52 1.25; O11 0.20 3.85 1.34; Ni(s) 2.70 1.18 0.08; Ni(s) 0.14 1.14 -0.01; Ni(s) 1.41 -0.99 0.14; Ni(s) 1.46 3.34 -0.02; Ni(s) 0.19 5.45 0.14; Ni(s) -1.09 3.29 0.08"}}, "run_times": ["a search for a fragment's poses with the learned potential PET-MAD (74 atoms): 416 s on 16 vCPUs (AMD EPYC).", "a search for a step's saddles with the learned potential PET-MAD (75 atoms): 346 s on 16 vCPUs (AMD EPYC).", "rev-vdW-DF2 search for a saddle and its ends in our DFT code, with the learned potential PET-MAD choosing the steps (75 atoms): 1,197 s on 16 vCPUs (AMD EPYC).", "rev-vdW-DF2 relaxation of a slab in our DFT code (64 atoms): 78 s on 16 vCPUs (AMD EPYC).", "rev-vdW-DF2 single point on a slab in our DFT code, with a search for lower electronic states, 3 runs (64 to 75 atoms): 145 to 168 s each on 16 vCPUs (AMD EPYC, Intel Xeon).", "r²SCAN+rVV10 single point on a slab in our DFT code, with a search for lower electronic states, 2 runs (64 to 75 atoms): 512 to 550 s each on 16 vCPUs (AMD EPYC, Intel Xeon).", "optB88-vdW single point on a slab in our DFT code, with a search for lower electronic states, 2 runs (64 to 75 atoms): 158 to 180 s each on 16 vCPUs (AMD EPYC).", "RPBE single point on a slab in our DFT code, with a search for lower electronic states, 2 runs (64 to 75 atoms): 316 to 322 s each on 16 vCPUs (Intel Xeon).", "searches for saddles and their ends with a learned potential, and not DFT (75 atoms): 20 s on one shared H100.", "rev-vdW-DF2 force constants of an adsorbate by finite differences in our DFT code, 2 runs (75 atoms): 552 to 1,869 s each on 16 vCPUs (AMD EPYC, Intel Xeon)."]}